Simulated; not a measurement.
{"formula": "Ba(OH)2·H2O", "space_group": "Pmc2_1", "property": "Seebeck coefficient against doping and temperature", "of": {"carriers": "electrons"}, "method": {"name": "Boltzmann equation at a constant relaxation time, on r²SCAN's bands with spin–orbit coupling and without rVV10", "program": "The DFT code and BoltzTraP2 26.3.1", "known_error": "In our only tests with gaps over 1 eV in r²SCAN, on three oxides and TiCoSb, whose gaps reach 2.2 eV, it fell short of all 14 measured coefficients, typically by a third."}, "notes": ["BoltzTraP2 interpolated the bands from 260 k-points that symmetry leaves distinct, and misses further points near the edges by about 1 meV.", "Each mass is that of one parabolic band with as many electrons and the same conductivity or Seebeck coefficient.", "The values without an axis are for grains of all orientations side by side.", "While one sign of carrier conducts, the coefficient depends on how the relaxation time changes with energy, and not on its length. The second set of values has scattering in proportion to the density of states, which in doped crystals missed measurements by more, nearly always falling short, and sometimes had the wrong sign.", "The highest power factor is sought among the dopings of 10¹⁷ to 10²¹ per cm³ that give the coefficient the carriers' own sign, and leave the Fermi level within 0.5 eV of the gap.", "Doping only moves the Fermi level in the static crystal's bands, which is crude at 10²¹ per cm³. Phonon drag and polarons are left out, and whether the crystal can be so doped or so heated isn't calculated.", "The remaining notes are on the crystal's structure and ground state.", "The gap in r²SCAN+rVV10 is typically 20 to 30% too narrow, by our tests."], "caution": "Some of these results are doubtful; see the notes after them.", "values": {"net_doping_per_cm3": [1e+18, 1e+19, 1e+20, 1e+21], "seebeck_coefficient_microvolt_per_K": {"300 K": [-408, -217, -71, null], "600 K": [-499, -303, -128, null], "900 K": [-553, -356, -171, null]}, "seebeck_coefficient_with_scattering_by_density_of_states_microvolt_per_K": {"300 K": [-358, -173, -45, null], "600 K": [-448, -254, -88, null], "900 K": [-500, -304, -124, null]}, "seebeck_coefficient_by_axis_microvolt_per_K": {"a": {"300 K": [-408, -217, -71, null], "600 K": [-498, -303, -128, null], "900 K": [-553, -356, -172, null]}, "b": {"300 K": [-407, -216, -70, null], "600 K": [-498, -302, -127, null], "900 K": [-551, -354, -169, null]}, "c": {"300 K": [-408, -218, -72, null], "600 K": [-500, -304, -130, null], "900 K": [-554, -358, -173, null]}}, "conductivity_over_relaxation_time_1e18_per_ohm_m_s": {"300 K": [0.054, 0.53, 5.1, null], "600 K": [0.052, 0.51, 4.9, null], "900 K": [0.05, 0.49, 4.8, null]}, "conductivity_over_relaxation_time_by_axis_1e18_per_ohm_m_s": {"a": {"300 K": [0.047, 0.47, 4.4, null], "600 K": [0.045, 0.45, 4.3, null], "900 K": [0.044, 0.43, 4.2, null]}, "b": {"300 K": [0.053, 0.52, 4.9, null], "600 K": [0.051, 0.5, 4.8, null], "900 K": [0.048, 0.48, 4.6, null]}, "c": {"300 K": [0.061, 0.61, 5.8, null], "600 K": [0.059, 0.59, 5.7, null], "900 K": [0.057, 0.57, 5.5, null]}}, "fermi_level_above_the_conduction_band_bottom_eV": {"300 K": [-0.06, 0.01, 0.14, null], "600 K": [-0.17, -0.04, 0.13, null], "900 K": [-0.31, -0.12, 0.1, null]}, "conductivity_mass_in_electron_masses": {"300 K": [0.52, 0.53, 0.56, null], "600 K": [0.55, 0.55, 0.57, null], "900 K": [0.57, 0.57, 0.59, null]}, "seebeck_mass_in_electron_masses": {"300 K": [0.51, 0.52, 0.52, null], "600 K": [0.52, 0.52, 0.53, null], "900 K": [0.53, 0.53, 0.53, null]}, "highest_power_factor_over_relaxation_time_1e10_W_per_m_K2_s": {"300 K": 3.0, "600 K": 8.1, "900 K": 14}, "doping_at_that_power_factor_per_cm3": {"300 K": 3e+19, "600 K": 9e+19, "900 K": 2e+20}, "seebeck_coefficient_at_that_power_factor_microvolt_per_K": {"300 K": -131, "600 K": -136, "900 K": -137}, "gap_of_these_bands_eV": 4.98}, "structure": {"cell": {"a": 3.914, "b": 6.259, "c": 6.77}, "sites": [["Ba", "2a", 0, 0.1503, 0], ["O", "2a", 0, 0.2925, 0.3934], ["O", "2b", 0.5, 0.0613, 0.7176], ["O", "2b", 0.5, 0.4717, 0.0336], ["H", "2b", 0.5, 0.1916, 0.6407], ["H", "2b", 0.5, 0.4843, 0.1759], ["H", "4c", 0.2004, 0.3732, 0.448]], "relaxed_in": "r²SCAN+rVV10", "starting_structure": "a calculated one from the Materials Project"}, "ground_state": {"method": "r²SCAN+rVV10", "program": "dft", "energy_above_hull_meV_per_atom": 0, "magnetic_order": "none"}, "notes_on_the_results": {"notes": ["The bands have a gap of 4.98 eV, against a gap of 5.00 eV without spin–orbit coupling.", "Within 0.3 eV of their bottom, the conduction bands have minima at Γ (one valley).", "A null Seebeck coefficient at one doping is where the Fermi level would lie over 0.5 eV beyond the gap, which wasn't calculated."]}, "run_times": {"this_property": ["r²SCAN single point, 2 runs (16 atoms): 8 s (54 k-points) and 21 s (224 k-points) on 4 vCPUs (AMD EPYC).", "r²SCAN single point with band energies (16 atoms, 54 k-points, bands at 87 k-points): 9 s on 16 vCPUs (AMD EPYC).", "r²SCAN single point with band energies, 2 runs (16 atoms, 54 k-points): 9 s (bands at 7 k-points) and 13 s (bands at 26 k-points) on 4 vCPUs (AMD EPYC).", "r²SCAN+SOC single point with band energies, 3 runs (16 atoms, 54 k-points): from 16 s (bands at 29 k-points) to 44 s (bands at 211 k-points) on 16 vCPUs (Intel Xeon), summing to 77 s.", "BoltzTraP2, band interpolation and Boltzmann transport (16 atoms, 20 bands, 260 irreducible k-points): 7 s on 4 vCPUs (AMD EPYC).", "BoltzTraP2, band interpolation and search for valleys (16 atoms, 20 bands, 260 irreducible k-points): 3 s on 4 vCPUs (AMD EPYC).", "Together these used 27 vCPU-minutes."]}}